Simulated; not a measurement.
{"formula": "Y8AuIn3", "space_group": "P6_3mc", "property": "electric field gradients and quadrupole couplings", "method": {"name": "r²SCAN", "program": "dft", "known_error": "These runs use the DFT code's usual PAW data, as the ground state did."}, "notes": ["The gradients are for atoms at rest. Vzz is the tensor's principal value of largest size. A coupling is the size of eQVzz/h, for the isotope's tabulated quadrupole moment Q (Stone, IAEA, INDC(NDS)-0833, 2021). A site's number counts its element's sites in the structure's order.", "Spin–orbit coupling is left out, which can move the gradients at and beside Au and In. In our tests it moved some heavy elements' by next to nothing, and Bi's in Bi₂Se₃ by over half.", "The gradients are those of the magnetic state, whose order, uneven filling of the orbitals or slight distortion can give a site a gradient or an asymmetry that the structure's symmetry forbids. Where it makes a site's atoms differ, the largest is given. An NQR line leaves out the hyperfine field of that order, which would split it.", "The remaining notes are on the crystal's structure and ground state.", "r²SCAN can give a metal moments that are too large, or that the real one lacks, and can choose the wrong order."], "caution": "Some of these results are doubtful; see the notes after them.", "values": {"sites": {"Y1": {"Vzz_1e21_V_per_m2": -2.82, "asymmetry": 0.01}, "Y2": {"Vzz_1e21_V_per_m2": -0.5, "asymmetry": 0.08}, "Y3": {"Vzz_1e21_V_per_m2": -5.96, "asymmetry": 0.49}, "Y4": {"Vzz_1e21_V_per_m2": -4.45, "asymmetry": 0.66}, "Au": {"Vzz_1e21_V_per_m2": 15.4, "asymmetry": 0.0, "Vzz_axis": "along c (towards a neighbouring Y)", "isotope": "197Au", "quadrupole_coupling_size_MHz": 204, "highest_NQR_line_MHz": 102}, "In": {"Vzz_1e21_V_per_m2": -4.87, "asymmetry": 0.79, "isotope": "115In", "quadrupole_coupling_size_MHz": 90.9, "highest_NQR_line_MHz": 14.4}}}, "structure": {"cell": {"a": 10.61, "c": 6.925}, "sites": [["Y", "2a", 0, 0, 0], ["Y", "2b", "1/3", "2/3", 0.1225], ["Y", "6c", 0.1717, 0.8283, 0.764], ["Y", "6c", 0.4743, 0.5257, 0.4799], ["Au", "2b", "1/3", "2/3", 0.7137], ["In", "6c", 0.1652, 0.8348, 0.241]], "relaxed_in": "r²SCAN", "starting_structure": "a guess, made by putting other elements into another crystal's structure, and relaxing or resizing it with learned potentials"}, "ground_state": {"method": "r²SCAN", "program": "dft", "energy_above_hull_meV_per_atom": 3, "magnetic_order": "antiferromagnetic"}, "notes_on_the_results": {"notes": ["By Löwdin's projections in the DFT code, Au's d orbitals hold 9.48 electrons, and dxy + dx²−y² − (dxz + dyz)/2 − dz² is −0.01, with z along the axis of Vzz. These counts move charge from anions to cations, so they compare only between sites with like neighbours, and to about 0.03 electron. A positive imbalance makes Vzz more positive, but uneven p orbitals, which aren't counted, often outweigh it.", "The gradient at Au is less sure than the known error says. Those of linear gold(I) were 11 to 38% too small, and those of square-planar gold(III) up to 1.9 mm/s off, most of all where the measured one is near zero.", "At Y1, Y2, Y3, Y4 and In, a coarser mesh of k-points may change the gradient by up to a quarter, or by 0.04 × 10²¹ V/m² where it is small."]}, "run_times": {"this_property": ["r²SCAN single point with electric field gradients (48 atoms, 80 k-points, spin-polarised): 18 min on 16 vCPUs (Intel Xeon).", "r²SCAN single point with electric field gradients on a coarser k-mesh as a check (48 atoms, 40 k-points, spin-polarised): 10 min on 16 vCPUs (Intel Xeon).", "r²SCAN single point (48 atoms, 126 k-points, spin-polarised): 85 min on 16 vCPUs (Intel Xeon).", "Together these used 30 vCPU-hours."]}}